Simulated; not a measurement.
{"formula": "Y2MgZn", "space_group": "P4/mmm", "property": "magnetic ground state among collinear orders", "method": {"name": "r²SCAN", "program": "dft", "known_error": "On metals with no moment on V to Ni or in an f shell in our tests, it told rightly whether a magnet has a net moment or is an antiferromagnet in 4 of 7, gave moments to 7 of 18 that have no magnetic order, and made weak magnets' moments several times too large. Its competing phases and elements may have used any of our builds. Put on one zero, their energies agreed within 0.13 meV per atom in nine of ten, but about one magnetic run in fifty ended in another state."}, "notes": ["The moments are spins alone, and a site's is that within a sphere whose radius is about 0.4 of its atom's shortest bond.", "The polarisation is averaged over about 0.1 eV."], "caution": "Some of these results are doubtful; see the notes after them.", "structure": {"cell": {"a": 3.616, "c": 7.698}, "sites": [["Y", "2g", 0, 0, 0.2761], ["Mg", "1c", 0.5, 0.5, 0], ["Zn", "1d", 0.5, 0.5, 0.5]], "relaxed_in": "r²SCAN", "starting_structure": "a calculated one from the Alexandria database"}, "values": {"magnetic_order": "ferromagnetic", "kind_of_order_is_decided_in_this_method": false, "net_moment_μB_per_formula_unit": 0.26, "magnetisation_T": 0.03, "site_moments_μB": {"Y": 0.05}, "spin_polarisation_at_fermi_level_percent": 3}, "ground_state": {"method": "r²SCAN", "program": "dft", "energy_above_hull_meV_per_atom": 5}, "notes_on_the_results": {"notes": ["The magnetic order is undecided, since a rougher run with opposed spins, which are slight within the atomic spheres, ended near or below parallel spins and wasn't followed up. The values are for the lowest of the other states. DFT often gives a metal weak moments that the real one lacks, so this one's may not be real.", "No state is clearly lower than this one, of those found from seven collinear starts. One rougher run, whose opposed spins are slight within the atomic spheres, ended 0.9 meV per Y above parallel spins, and isn't counted among the other states."]}}